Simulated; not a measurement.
{"formula": "BaGa2Sn4", "space_group": "Cmmm", "property": "electric field gradients and quadrupole couplings", "method": {"name": "r²SCAN", "program": "dft", "known_error": "In our tests on 74 crystals, 83 quadrupole couplings of various elements lay typically 10% from the measured ones, and within 25% four times in five, though small ones can be far off."}, "notes": ["The gradients are for atoms at rest. Vzz is the tensor's principal value of largest size. A coupling is the size of eQVzz/h, for the isotope's tabulated quadrupole moment Q (Stone, IAEA, INDC(NDS)-0833, 2021). A site's number counts its element's sites in the structure's order.", "Spin–orbit coupling is left out, which can move the gradients at and beside Sn. In our tests it moved some heavy elements' by next to nothing, and Bi's in Bi₂Se₃ by over half.", "The remaining notes are on the crystal's structure and ground state.", "r²SCAN puts grey tin, the reference for Sn, about 0.1 eV per atom too far below white tin, the metal (against the real difference in Mehl et al., arXiv:2010.07168). So a metal's formation energy can be about 0.1 eV too high for each Sn atom, as our fit to measured intermetallics also finds, with a wide scatter. That changes its energy above the hull only where elemental Sn is a competing phase."], "caution": "Some of these results are doubtful; see the notes after them.", "structure": {"cell": {"a": 5.487, "b": 13.034, "c": 5.427}, "sites": [["Ba", "2a", 0, 0, 0], ["Ga", "4j", 0, 0.4, 0.5], ["Sn", "4i", 0, 0.297, 0], ["Sn", "4j", 0, 0.1761, 0.5]], "relaxed_in": "r²SCAN", "starting_structure": "a calculated one from the Alexandria database"}, "values": {"sites": {"Ba": {"Vzz_1e21_V_per_m2": 4.18, "asymmetry": 0.82, "isotope": "137Ba", "quadrupole_coupling_size_MHz": 23.8, "highest_NQR_line_MHz": 13.2}, "Ga": {"Vzz_1e21_V_per_m2": 3.44, "asymmetry": 0.72, "Vzz_axis": "along c", "isotope": "69Ga", "quadrupole_coupling_size_MHz": 14.2, "highest_NQR_line_MHz": 7.69}, "Sn1": {"Vzz_1e21_V_per_m2": -8.91, "asymmetry": 0.75}, "Sn2": {"Vzz_1e21_V_per_m2": 5.83, "asymmetry": 0.1}}}, "ground_state": {"method": "r²SCAN", "program": "dft", "energy_above_hull_meV_per_atom": 136, "magnetic_order": "none"}, "notes_on_the_results": {"notes": ["By Löwdin's projections, Ga's p orbital along the axis of Vzz holds 0.65 electrons, and the two across it 0.70 each on average. These counts move charge from anions to cations, so they compare only between sites with like neighbours, and to about 0.03 electron. In our tests an imbalance of under 0.2 electron followed the gradient poorly.", "At Ba, Sn1 and Sn2, a coarser mesh of k-points may change the gradient by up to a quarter, or by 0.04 × 10²¹ V/m² where it is small.", "Where the asymmetry is near 1, Vzz's sign and axis say little.", "The remaining notes are on the crystal's structure and ground state.", "The crystal's relaxation moved far from the starting structure."]}, "run_times": {"this_property": ["r²SCAN single point with electric field gradients, 2 runs (7 atoms): 16 s (972 k-points) and 19 s (2,048 k-points) on 16 vCPUs.", "r²SCAN single point (7 atoms, 504 k-points): 26 s on 4 vCPUs (AMD EPYC).", "Together these used 11 vCPU-minutes."]}}